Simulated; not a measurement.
{"formula": "GaAs", "space_group": "Pa-3", "property": "Seebeck coefficient against doping and temperature", "of": {"carriers": "holes"}, "method": {"name": "Boltzmann equation at a constant relaxation time, on HSE06's bands with spin–orbit coupling", "program": "The DFT code and BoltzTraP2 26.3.1", "known_error": "In our tests on five undoped semimetals at 300 K, it had the wrong sign in two, and missed the measured coefficients by 8 to 79 μV/K, while it gave another, Fe₂VAl, a false gap of about 1 eV. In later tests with the DFT code on ScAs and WSi₂, whose bands overlap by over 1 eV, it had the right signs, and missed their small coefficients by up to 7 μV/K. In our tests on 16 doped crystals with gaps under 1 eV in r²SCAN, it missed 66 measured coefficients by 20 μV/K in the median, and nine in ten by under 70. Our tests had bands that were fitted to HSE06's levels at fewer k-points. The valence and conduction bands come so close near the Fermi level that the interpolation may not follow them, which our checks wouldn't show. That can put the mean conductivities about 10% off, the first set's mean coefficients about 10% or 10 μV/K, whichever is more, and the other values perhaps further."}, "notes": ["The undoped values hang on the gap, and the coefficient above all on the assumption that electrons and holes have the same relaxation time.", "Each mass is that of one parabolic band with as many holes and the same conductivity or Seebeck coefficient. Those are of the holes alone, and count the undoped crystal's own among them.", "While one sign of carrier conducts, the coefficient depends on how the relaxation time changes with energy, and not on its length. The second set of values has scattering in proportion to the density of states, which in doped crystals missed measurements by more, nearly always falling short, and sometimes had the wrong sign.", "Doping only moves the Fermi level in the static crystal's bands, which is crude at 10²¹ per cm³. Phonon drag and polarons are left out, and whether the crystal can be so doped or so heated isn't calculated."], "caution": "Some of these results are doubtful; see the notes after them.", "structure": {"cell": {"a": 6.961}, "sites": [["Ga", "8c", 0.1573, 0.1573, 0.1573], ["As", "8c", 0.3574, 0.3574, 0.3574]], "relaxed_in": "r²SCAN", "starting_structure": "a calculated one from the Open Quantum Materials Database"}, "values": {"net_doping_per_cm3": [1e+18, 1e+19, 1e+20, 1e+21], "seebeck_coefficient_microvolt_per_K": {"300 K": [-29, 182, 82, 28], "600 K": [-56, 104, 149, 56], "900 K": [-61, 28, 190, 83]}, "seebeck_coefficient_with_scattering_by_density_of_states_microvolt_per_K": {"300 K": [-63, -156, 32, 12], "600 K": [-35, -82, -85, 26], "900 K": [-28, -51, -118, 35]}, "conductivity_over_relaxation_time_1e18_per_ohm_m_s": {"300 K": [0.32, 0.54, 4.8, 44], "600 K": [0.96, 0.89, 4.8, 43], "900 K": [1.8, 1.6, 4.8, 43]}, "undoped_seebeck_coefficient_microvolt_per_K": {"300 K": -74, "600 K": -71, "900 K": -69}, "undoped_seebeck_coefficient_with_scattering_by_density_of_states_microvolt_per_K": {"300 K": -37, "600 K": null, "900 K": -26}, "undoped_conductivity_over_relaxation_time_1e18_per_ohm_m_s": {"300 K": 0.41, "600 K": 1.0, "900 K": 1.9}, "undoped_carriers_of_each_sign_per_cm3": {"300 K": 5.3e+17, "600 K": 2.2e+18, "900 K": 5.7e+18}, "fermi_level_below_the_valence_band_top_eV": {"300 K": [-0.05, 0.0, 0.13, 0.47], "600 K": [-0.12, -0.05, 0.11, 0.46], "900 K": [-0.18, -0.12, 0.07, 0.45]}, "conductivity_mass_in_electron_masses": {"300 K": [0.59, 0.59, 0.59, 0.64], "600 K": [0.59, 0.59, 0.6, 0.65], "900 K": [0.6, 0.6, 0.61, 0.66]}, "seebeck_mass_in_electron_masses": {"300 K": [0.59, 0.59, 0.61, 0.93], "600 K": [0.63, 0.63, 0.67, 0.96], "900 K": [0.69, 0.7, 0.74, 0.96]}, "highest_power_factor_over_relaxation_time_1e10_W_per_m_K2_s": {"300 K": 4.0, "600 K": 14, "900 K": 29}, "doping_at_that_power_factor_per_cm3": {"300 K": 5e+20, "600 K": 6e+20, "900 K": 8e+20}, "seebeck_coefficient_at_that_power_factor_microvolt_per_K": {"300 K": 41, "600 K": 74, "900 K": 91}, "with_a_coefficient_of_at_least_100_microvolt_per_K": {"highest_power_factor_over_relaxation_time_1e10_W_per_m_K2_s": {"300 K": 3.3, "600 K": 13, "900 K": 29}, "doping_at_that_power_factor_per_cm3": {"300 K": 6e+19, "600 K": 3e+20, "900 K": 7e+20}, "seebeck_coefficient_at_that_power_factor_microvolt_per_K": {"300 K": 110, "600 K": 101, "900 K": 101}}, "gap_of_these_bands_eV": 0.0}, "ground_state": {"method": "r²SCAN", "program": "dft", "energy_above_hull_meV_per_atom": 164, "magnetic_order": "none"}, "notes_on_the_results": {"notes": ["Those differ slightly, which adds to the error of any difference between the runs, and can by itself fail a check.", "HSE06's levels were calculated at every k-point. A rough fit to them, from r²SCAN's bands, served only to choose the first of those k-points.", "The bands have next to no gap or overlap, against next to no gap or overlap in r²SCAN with spin–orbit coupling. A narrow gap or an overlap can change much with the method, and these results with it.", "Within 0.3 eV of their top, the valence bands have maxima at Γ (one valley) and at Γ (one valley, 0.11 eV lower).", "The sums count the calculated bands' states within 1.2 eV of the band edges, with BoltzTraP2's limit on the Fermi function's argument (fd._FD_XMAX) set to 60. For the second set, our script finds the mean squared velocity at each energy in bins of 0.005 meV, on up to eight randomly shifted k-meshes.", "BoltzTraP2 interpolated the bands from 46 k-points that symmetry leaves distinct, and misses further points near the edges by about 2 meV. As a check, the sums were repeated with those further points in the interpolation, and on a coarser mesh of the interpolated bands, each time with other random shifts. That changes the given tables of Seebeck coefficients and conductivities by 10% or less, with a coefficient's size taken as at least 86 μV/K and at most 500. Any that it changes by over 10%, or doesn't give, is null, as is an axis's coefficient wherever its conductivity is. So is any mass or power factor that rests on one, or itself changes by over 10%, or whose best doping isn't settled.", "If the real crystal has a gap, even HSE06 may leave it too narrow or closed, since the structure was relaxed without one, which can move the bonds that set it.", "The undoped crystal's own electrons and holes change the coefficient by 10 μV/K or more up to 10¹⁹ per cm³ at 300 K, up to 10¹⁹ at 600 K and up to 10²⁰ at 900 K, and the second set's often at heavier doping and lower temperature too. Those values, of which some even have their sign reversed, hang on the gap, and on giving electrons and holes the same relaxation time.", "The highest power factor is sought among the dopings of 10¹⁷ to 10²¹ per cm³ that give the coefficient the carriers' own sign, and leave the Fermi level within 0.5 eV of the gap. At 300, 600 and 900 K its coefficient is under 100 μV/K in size, so the carriers' own conduction of heat would leave a poor thermoelectric.", "The remaining notes are on the crystal's structure and ground state.", "The crystal lies 164 meV per atom above another structure of this formula, a measured one (COD 9008845) in space group F-43m.", "The ground state's bands, in r²SCAN, touch or overlap only slightly, and that functional can close a real gap."]}, "run_times": {"this_property": ["r²SCAN+SOC single point with band energies, 5 runs (16 atoms, 250 k-points): from 21 s (bands at 4 k-points) to 49 s (bands at 49 k-points) on 16 vCPUs (AMD EPYC), summing to 2.6 min.", "Gaussian-process model of a hybrid's correction to the bands, 4 runs: 1 to 2 s each on 4 vCPUs (AMD EPYC), summing to 5 s.", "HSE06+SOC single point with band energies, 4 runs (16 atoms, 3×3×3 k-mesh, light settings): from 2.4 min (bands at 4 k-points) to 3.0 min (bands at 6 k-points) on 16 vCPUs (AMD EPYC), summing to 11 min.", "HSE06+SOC single point with band energies, 3 runs (16 atoms, 3×3×3 k-mesh, light settings): from 98 s (bands at 5 k-points) to 2.0 min (bands at 6 k-points) on 32 vCPUs (AMD EPYC), summing to 5.4 min.", "HSE06+SOC single point with band energies, 4 runs (16 atoms, 3×3×3 k-mesh, light settings): from 32 min to 91 min (both of those: bands at 19 k-points) on 16 vCPUs (Intel Xeon), summing to 4.3 h.", "BoltzTraP2, band interpolation and Boltzmann transport, 3 runs (16 atoms, 5 bands): from 7 s (74 irreducible k-points) to 18 s (46 irreducible k-points) on 4 vCPUs (AMD EPYC), summing to 33 s.", "BoltzTraP2, band interpolation and search for valleys (16 atoms, 5 bands, 46 irreducible k-points): 4 s on 4 vCPUs (AMD EPYC).", "Together these used 76 vCPU-hours."]}}